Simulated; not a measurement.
{"molecule": "IrH(CO)2", "what": "The cross section and rate for the ionisation of dicarbonylhydridoiridium by electrons, with its polarisability, in the gas", "formula": "C2HIrO2", "ligands": {"CO": "carbonyl"}, "about": "Each species is calculated as one molecule in vacuum, in its lowest form found. Molecules are chosen to fill series, and some have never been made.", "series": ["The ions of MH(CO)2, in the gas", "The ions of Ir(CO)2X, in the gas", "The ions of IrH(CO)ₙ, in the gas"], "method": {"structure": "The lowest form found of the neutral, a singlet, from starts that the learned potential OrbMol-v2 proposed. It was relaxed in ωB97X-D3(BJ), in PySCF.", "cross_section": "The binary-encounter-Bethe (BEB) model of Kim and Rudd (Phys. Rev. A 50, 3954), a formula with no fitted constant, on the binding and kinetic energies of Hartree–Fock orbitals from PySCF 2.15.1. Those are in def2-TZVP. The level with the largest share (99%) of the orbital that ωB97X-D3(BJ)'s ion lacks is moved to ωB97M-V's vertical ionisation energy, as is any that lies above that, and the others keep Hartree–Fock's energies, which are often too deep. The rates depend strongly on those levels, so they're rougher than the peak. It's the total over all the ions that a collision gives, but leaves out excitation followed by autoionisation. Orbitals of like energies are listed together. Atoms beyond Ne have that basis uncontracted, and SBKJC core potentials, after Huo and Kim (Chem. Phys. Lett. 319, 576). Ionisation from those cores is left out.", "on_G₀W₀'s_levels": "The same sum, on ωB97X-D3(BJ)'s orbitals in that basis, with their binding energies from PySCF's G₀W₀ (density-fitted, by analytic continuation), and with no level moved. Each estimates a band of the photoelectron spectrum, without spin–orbit coupling, though beyond about 20 eV a real band often breaks up into satellites. Levels that DFT puts deeper than 40 eV only keep DFT's energies, and are marked so. A level's make-up is Löwdin's, in the free atoms' orbitals.", "dipole_and_polarisability": "ωB97M-V without its VV10 term, in PySCF, with all electrons in x2c-TZVPPall and diffuse functions. The polarisability is the electronic part alone, from the dipole in small static fields."}, "checks_against_measurements": ["On 1 measured peak cross section of a transition metal's compound, BEB on Hartree–Fock's levels is off by 0.30 Å² (2.0%), but that is too few to judge. BEB on G₀W₀'s levels is off by 9.7%.", "The rates, and the cross sections away from the peak, aren't checked.", "On 23 measured first photoelectron bands of transition metals' compounds (mostly closed shells), G₀W₀ is off by a mean of 0.25 eV (2.6%) and at most 0.7 eV, which passes the limit of 5% that was set beforehand. Their deeper levels aren't checked.", "On 16 measured polarisabilities (of hydrides, halides, three metallocenes and OsO4), ωB97M-V is off by a mean of 0.31 Å³ (3.6%), which passes the limit of 6% that was set beforehand, as do its trends. It had no case like this one, so this counts as unchecked."], "vertical_ionisation_energy_eV": {"ωB97M-V": 8.36, "PBE0-D3(BJ)": 8.54, "r²SCAN-D4": 8.65, "B2GP-PLYP-D3(BJ)": 8.69, "CCSD(T)": 8.6}, "Hartree–Fock_orbitals_[binding_eV,kinetic_eV,electrons]": [[9.2, 46.6, 2, "moved to the ionisation energy"], [10.0, 52.2, 2], [10.5, 56.5, 2], [11.4, 54.9, 2], [13.5, 31.5, 2], [16.9, 51.9, 2], [17.7, 52.2, 8], [19.6, 55.0, 2], [22.0, 70.6, 2], [22.7, 60.7, 2], [41.2, 77.7, 4], [65.9, 59.7, 6], [113.2, 45.6, 2], [310.0, 436.2, 4], [562.2, 794.4, 4]], "BEB_cross_section_Å²": {"10 eV": 0.263, "12 eV": 0.942, "15 eV": 2.17, "20 eV": 4.26, "30 eV": 7.8, "50 eV": 10.8, "70 eV": 11.7, "100 eV": 11.7, "200 eV": 9.71, "500 eV": 5.94, "1000 eV": 3.66}, "its_peak": {"eV": 83, "Å²": 11.8}, "BEB_rate_coefficient_for_Maxwellian_electrons_m³_per_s": {"kT = 2 eV": {"value": 4.6e-16, "with_the_methods'_highest_and_lowest_ionisation_energies": [4.1e-16, 4.6e-16]}, "kT = 3 eV": {"value": 3.1e-15, "with_the_methods'_highest_and_lowest_ionisation_energies": [2.8e-15, 3.1e-15]}, "kT = 5 eV": {"value": 1.7e-14, "with_the_methods'_highest_and_lowest_ionisation_energies": [1.6e-14, 1.7e-14]}, "kT = 10 eV": {"value": 8.2e-14, "with_the_methods'_highest_and_lowest_ionisation_energies": [8e-14, 8.2e-14]}}, "on_G₀W₀'s_levels": {"G₀W₀_levels_[binding_eV,kinetic_eV,electrons,make-up]": [[8.3, 47.2, 2, "73% Ir 5d"], [8.8, 55.6, 2, "97% Ir 5d"], [9.2, 53.4, 2, "70% Ir 5d"], [10.1, 55.5, 2, "79% Ir 5d"], [13.1, 33.4, 2, "46% H 1s, 40% Ir 5d"], [14.9, 53.4, 2, "36% C 2s, 29% C 2p"], [16.1, 52.7, 8, "63% O 2p, 30% C 2p"], [17.1, 61.1, 2, "50% O 2p"], [19.0, 70.7, 2, "54% O 2p, 20% O 2s"], [19.6, 56.1, 2, "31% C 2s, 22% O 2p"], [35.0, 78.9, 4, "57% O 2s"], [58.9, 60.4, 4, "100% Ir 5p", "DFT's"], [59.6, 60.0, 2, "97% Ir 5p", "DFT's"], [102.2, 46.7, 2, "96% Ir 5s", "DFT's"], [283.3, 435.4, 4, "100% C 1s", "DFT's"], [525.4, 793.7, 4, "100% O 1s", "DFT's"]], "BEB_cross_section_Å²": {"10 eV": 0.526, "12 eV": 1.5, "15 eV": 2.95, "20 eV": 5.64, "30 eV": 9.64, "50 eV": 12.9, "70 eV": 13.7, "100 eV": 13.5, "200 eV": 11.1, "500 eV": 6.73, "1000 eV": 4.13}, "its_peak": {"eV": 78, "Å²": 13.8}, "BEB_rate_coefficient_for_Maxwellian_electrons_m³_per_s": {"kT = 2 eV": 7.1e-16, "kT = 3 eV": 4.4e-15, "kT = 5 eV": 2.3e-14, "kT = 10 eV": 1e-13}, "agreement": "Its first level, at 8.27 eV, is 3% below ωB97M-V's vertical ionisation energy without its spin–orbit shift. Its peak is 17% above that on Hartree–Fock's levels, and its rate at kT = 3 eV is 43% above theirs."}, "in_ωB97M-V": {"dipole_moment_D": 1.41, "mean_polarisability_Å³": 11.0}, "atoms_in_ωB97X-D3(BJ)_Å": "Ir 0.000 0.000 0.000; H 0.161 -1.308 -0.789; C -1.867 -0.377 -0.049; O -2.965 -0.598 -0.250; C 1.665 0.498 -0.781; O 2.579 0.777 -1.399", "run_times": ["ωB97X-D3(BJ) relaxations of a neutral species, with its vibrations, and its single points in four functionals and with spin–orbit coupling, and its ions at that structure, its Hartree–Fock orbitals and its dipole in small fields, in PySCF (6 atoms): 530 s on 4 vCPUs (AMD EPYC).", "ωB97X-D3(BJ) single points of a neutral and its cation, with the neutral's Hartree–Fock orbitals and G0W0 levels, in PySCF (6 atoms): 34 s on 4 vCPUs (AMD EPYC)."]}